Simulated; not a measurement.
{"formula": "TaNiSe5", "space_group": "Cmcm", "property": "optical response and colour of a metal", "method": {"name": "r²SCAN+rVV10", "program": "dft", "known_error": "In our tests on 21 metals, its reflectance near 633 nm missed the measured one by 4 percentage points in the median, but by 19 to 28 in copper, TiN and AuAl₂, and in an earlier test by 38 in VN."}, "notes": ["The spectrum is that of independent particles, without local fields or spin–orbit coupling. The free electrons' damping isn't calculated, but taken as 0.1 eV. The transitions between bands are smeared by 0.1 eV, and their lifetimes, which would smooth peaks and dips, are left out.", "A reflectance is a flat surface's at normal incidence, and the colour is that of its mirror reflection in daylight. They and ε are means over polarisations. The film is free-standing and has that mean ε, and the sunlight is AM1.5G. The sphere is far smaller than the wavelength, and a value for a range is a mean over photon energy. The dip is the lowest clear local minimum from 390 to 750 nm, and its place is only rough.", "Local fields would change ε most for light polarised perpendicular to its layers.", "The lowest plasmon is taken as the first energy at which ε₁ rises through zero with an ε₂ under 2, or under 5 if that zero is sharp. The strongest peak of energy loss can lie far higher. Over 8 eV ε₁ often grazes zero, so the plasmon can be many eV wide, and another zero could have counted. Its energy hasn't been tested against measurement."], "values": {"unscreened_plasma_energy_of_free_electrons_eV": 3.05, "least_unscreened_plasma_energy_over_polarisations_eV": 0.76, "polarisation_of_plasmon_and_onset": "along a", "lowest_plasmon_eV": 20.58, "interband_onset_eV": null, "reflectance_percent": {"450 nm": 36, "550 nm": 48, "633 nm": 49, "650 nm": 48}, "permittivity_at_633_nm": {"ε1": 2.0, "ε2": 16}, "dip_in_reflectance": {"wavelength_nm": 410, "reflectance_percent": 32}, "interband_ε2": {"0.5 eV": 26, "0.75 eV": 25, "1 eV": 23, "1.25 eV": 16, "1.5 eV": 15, "2 eV": 15, "3 eV": 7.1, "5 eV": 7.9}, "colour_CIELAB": {"L*": 74, "a*": -3, "b*": 12, "C*": 13}, "sunlight_absorbed_by_an_opaque_piece_percent": 52, "daylight_through_a_10_nm_film_percent": 37, "width_of_hyperbolic_range_eV": 0.66, "absorption_of_a_small_sphere_in_water_um2_per_um3": {"400 to 700 nm": 19, "700 to 1350 nm": 5.4}, "mean_interband_ε2_from_800_to_2500_nm": 21}, "structure": {"cell": {"a": 3.437, "b": 12.641, "c": 13.788}, "sites": [["Ni", "4a", 0, 0, 0], ["Ta", "4c", 0, 0.4941, 0.25], ["Se", "4c", 0, 0.8391, 0.25], ["Se", "8f", 0, 0.1023, 0.1441], ["Se", "8f", 0, 0.3969, 0.0742]], "relaxed_in": "r²SCAN+rVV10", "starting_structure": "a guess, made by putting other elements into another crystal's structure, and relaxing or resizing it with learned potentials"}, "ground_state": {"method": "r²SCAN+rVV10", "program": "dft", "energy_above_hull_meV_per_atom": 6, "magnetic_order": "none"}, "notes_on_the_results": {"notes": ["The free electrons' plasma energy is 3.05 eV (4.5 along a, 0.8 along b and 2.7 along c). The plasmon is given for light polarised along a, where the crystal conducts best. That polarisation's ε₁ first rises through zero at 1.09 eV, but with an ε₂ of 11 that is too damped to count as a plasmon. The lowest zero that is sharp, or has little loss, is the plasmon at 20.58 eV.", "Up to 8 eV, the mean ε₂ of the transitions between bands has a local peak of 9.5 at 4.4 eV. For light polarised along a, the ε₂ of the transitions between bands is already over 1 at 0.3 eV, the lowest energy that is looked at, so no onset is given. A clear window, in which it stays under 1 just above the plasmon, is looked for only where the plasmon lies under 5 eV.", "At 633 nm, by axis, ε is −3.2 + 25i along a, 11 + 9.0i along b and −1.6 + 14i along c. Depending on the polarisation, it reflects 59% along a, 36% along b and 50% along c, a contrast of 23 points.", "Between 0.5 and 5 eV, a small sphere of it in water absorbs with its most prominent peak at 2.64 eV, where its cross-section for each volume is 27 μm² per μm³ and ε is −2.1 + 6.3i for the polarisation that absorbs most. By 5 eV that cross-section has risen further, to 49. The sphere's plasmon needs ε₁ near −3.5 and a small ε₂.", "From 0.3 eV, the lowest energy that is looked at, to 0.96 eV the crystal is hyperbolic: ε₁ is negative for one polarisation and positive for another, and in both larger in size than ε₂. The loss matters least at 0.50 eV, where ε is −70 + 39i along a, 11 + 6.1i along b and 16 + 55i along c. Its upper end is set by the negative ε₁, and just beyond it ε is −10 + 10i along a."]}, "run_times": {"this_property": ["r²SCAN+rVV10 single point with independent-particle optics (14 atoms, 240 k-points, 120-point k-mesh for the optics, 217 bands, k·p interpolation between the k-points): 55 s on 16 vCPUs (AMD EPYC)."]}}